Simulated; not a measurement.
{"formula": "Ca2AcPaSb4", "space_group": "P2/m", "property": "Bader charges", "method": {"name": "r²SCAN+rVV10, with Bader's analysis of the density", "program": "our DFT code", "known_error": "In our tests on over 100 crystals, our DFT code's and VASP's mean charges of an element differed by 0.01 e in the median, and by about 0.3 e at most, in perchlorates, where our DFT code's match a calculation with all the electrons."}, "notes": ["Sites are numbered by element in the order of the structure's list, and are given only where an element's atoms differ by 0.05 e or more.", "A Bader charge is not an oxidation state: in a salt it's usually smaller, and in an alloy it also counts how the atoms share the space.", "Our own script averages the atoms' charges, and gives any maximum of the density on a bond between two like atoms of a non-metal or metalloid to those atoms.", "The values leave out spin–orbit coupling.", "The remaining notes are on the crystal's structure and ground state.", "Few compounds of Pa have been made, so a missing competing phase is likelier than usual.", "The ground state's two gaps alone don't show whether spin–orbit coupling has inverted the bands."], "caution": "The crystal's structure or ground state is in some doubt; see the notes after the results.", "structure": {"cell": {"a": 7.761, "b": 4.581, "c": 7.943, "beta": 109.72}, "sites": [["Ca", "1a", 0, 0, 0], ["Ca", "1f", 0, 0.5, 0.5], ["Ac", "1e", 0.5, 0.5, 0], ["Pa", "1g", 0.5, 0, 0.5], ["Sb", "2m", 0.2515, 0, 0.7283], ["Sb", "2n", 0.2614, 0.5, 0.2721]], "relaxed_in": "r²SCAN+rVV10", "starting_structure": "a calculated one from the Alexandria database"}, "values": {"mean_charges_e": {"Ca": 1.43, "Ac": 1.73, "Pa": 1.72, "Sb": -1.58}, "charges_of_unlike_sites_e": {"Ca1": 1.46, "Ca2": 1.4, "Sb1": -1.61, "Sb2": -1.54}, "mean_basin_volumes_Å3": {"Ca": 15.5, "Ac": 27.0, "Pa": 24.3, "Sb": 45.9}}, "ground_state": {"method": "r²SCAN+rVV10", "program": "our DFT code", "energy_above_hull_meV_per_atom": 48, "magnetic_order": "none"}, "notes_on_the_results": {"notes": ["The remaining notes are on the crystal's structure and ground state.", "In r²SCAN+rVV10, a gap as narrow as this crystal's is often half the real one, or less."]}, "run_times": {"this_property": ["Our DFT code, r²SCAN+rVV10 single point with Bader charges (8 atoms, 128 k-points): 66 s on 4 vCPUs (Intel Xeon)."]}}